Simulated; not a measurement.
{"formula": "Ag2SbS3", "space_group": "Immm", "property": "relaxed structure and formation energy", "method": {"name": "r²SCAN", "program": "dft", "known_error": "On compounds other than oxides and halides in our tests, it missed measured formation enthalpies by 0.06 eV per atom and volumes by 1.6% on average. Its competing phases and elements may have used any of our builds. Put on one zero, their energies agreed within 0.13 meV per atom in nine of ten, but about one magnetic run in fifty ended in another state."}, "notes": ["A learned potential took the relaxation's first steps, and DFT finished it. No distortion of lower symmetry was looked for, except any that an order of spins or orbitals brings, so the crystal may be unstable against one.", "The values with spin–orbit coupling rest on a further run, with no atom moved. All the others leave it out.", "The hull is built from a list of measured and predicted phases of these elements, in the same method. Most of those were relaxed by a learned potential and then loosely by DFT, which in a few left the potential's cell as it was.", "In our tests the cohesive energies of 22 transition metals missed by 0.4 eV per atom on average, and a compound carries its elements' errors in proportion.", "The states at the Fermi level are averaged over about 0.1 eV.", "A label such as S1 counts that element's sites, in the structure's order.", "The formation energy is relative to fcc Ag, rhombohedral Sb and orthorhombic S₈."], "structure": {"cell": {"a": 3.863, "b": 5.294, "c": 11.687}, "sites": [["Ag", "4i", 0, 0, 0.3343], ["Sb", "2a", 0, 0, 0], ["S", "2d", 0.5, 0, 0.5], ["S", "4j", 0.5, 0, 0.1626]], "relaxed_in": "r²SCAN", "before_relaxation": {"source": "a calculated one from the Alexandria database", "space_group": "Immm", "cell": {"a": 3.895, "b": 5.325, "c": 11.725}, "sites": [["Ag", "4i", 0, 0, 0.3352], ["Sb", "2a", 0, 0, 0], ["S", "2d", 0.5, 0, 0.5], ["S", "4j", 0.5, 0, 0.1633]]}}, "values": {"formation_energy_eV_per_atom": -0.17, "energy_above_hull_meV_per_atom": 46, "cohesive_energy_eV_per_atom": 3.03, "band_gap_eV": 0.0, "states_at_fermi_level_per_eV_per_atom": 0.38, "unenhanced_sommerfeld_coefficient_mJ_per_K2_per_mol_of_atoms": 0.9, "density_g_per_cm3": 6.03, "volume_Å3_per_atom": 19.92, "magnetic_order": "none", "formation_energy_with_spin_orbit_eV_per_atom": -0.164, "band_gap_with_spin_orbit_eV": 0.0, "states_at_fermi_level_with_spin_orbit_per_eV_per_atom": 0.38, "dimensions_of_bonding": 3, "is_polar": false, "nearest_neighbours_Å": {"Ag–S": 2.65, "Sb–S": 2.65}, "neighbours": {"Ag": "6 S (2 at 2.65, 2 at 2.73 and 2 at 2.79 Å) [AgS₆ octahedron]", "Sb": "6 S (2 at 2.65 and 4 at 2.71 Å) [SbS₆ octahedron]", "S1": "2 Sb at 2.65 Å and 4 Ag at 2.73 Å", "S2": "4 Ag (2 at 2.65 and 2 at 2.79 Å) and 2 Sb at 2.71 Å"}, "shortest_distances_of_other_pairs_Å": {"Ag–Sb": 3.81, "Ag–Ag": 3.82, "Sb–Sb": 3.86}, "lowest_mixture_of_other_formulas": [{"formula": "AgSbS2", "space_group": "C2/c", "share_of_atoms": 0.444, "formation_energy_eV_per_atom": -0.264, "structure_is_from": "the Materials Project"}, {"formula": "Ag3SbS3", "space_group": "P2_1/c", "share_of_atoms": 0.389, "formation_energy_eV_per_atom": -0.218, "structure_is_from": "the Materials Project"}, {"formula": "AgS2", "space_group": "Pa-3", "share_of_atoms": 0.167, "formation_energy_eV_per_atom": -0.08, "structure_is_by_analogy": true}], "energy_above_that_mixture_meV_per_atom": 46}, "notes_on_the_results": {"notes": ["Through its 6 S, Ag shares edges with 7 Ag and 5 Sb, and corners with 4 Ag (Ag–S–Ag 178 to 180°) and 2 Sb. Through its 6 S, Sb shares edges with 10 Ag and 2 Sb, and corners with 4 Ag and 2 Sb (Sb–S–Sb 180°).", "Another structure of this formula, one from Alexandria in space group Imm2, lies 2 meV per atom above the crystal, which counts as a tie, and its volume is about 22% larger.", "No lower state came from starting with parallel spins."]}, "run_times": {"relaxation_and_ground_state": ["The learned potential PET-MAD, first guess at the structure, which DFT may not use (6 atoms): 15 s on 4 vCPUs (AMD EPYC).", "r²SCAN single point, 5 runs (6 atoms): from 3 s (243 k-points, light settings) to 9 s (243 k-points, spin-polarised, light settings) on 4 vCPUs (AMD EPYC), summing to 33 s.", "r²SCAN relaxation (6 atoms, 320 k-points, 5 steps): 16 s on 4 vCPUs (AMD EPYC).", "r²SCAN relaxation (6 atoms, 960 k-points, 4 steps): 12 s on 16 vCPUs (AMD EPYC).", "r²SCAN single point with band energies (6 atoms, 432 k-points, bands at 327 k-points): 9 s on 16 vCPUs (AMD EPYC).", "r²SCAN single point with density of states (6 atoms, 144 k-points, 1,152-point k-mesh for the density of states): 12 s on 4 vCPUs (AMD EPYC).", "r²SCAN+SOC single point with density of states (6 atoms, 144 k-points, 1,152-point k-mesh for the density of states): 15 s on 16 vCPUs (AMD EPYC).", "Together these used 15 vCPU-minutes."]}}